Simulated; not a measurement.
{"formula": "Li4BaB2N4", "space_group": "P-1", "property": "refractive index and optical absorption", "method": {"name": "r²SCAN by independent particles, moved to HSE06's gap, without excitons, local fields, phonons or spin–orbit coupling", "program": "dft", "known_error": "In our tests on 54 crystals with direct gaps over 1.2 eV, it missed the refractive index measured below the gap by 3% on average, while Abbe numbers were about a quarter too high, and absorption near the edge was often only half the measured."}, "notes": ["Local fields, which are strong in a molecule or a molecular ion, would lower the index most along its bonds, and can halve the birefringence.", "Coordinates of k are in the reciprocal axes of the conventional cell.", "The remaining notes are on the crystal's structure and ground state.", "The gap in r²SCAN is typically 20 to 30% too narrow, by our tests."], "structure": {"cell": {"a": 5.319, "b": 5.835, "c": 8.572, "alpha": 80.66, "beta": 73.96, "gamma": 89.78}, "sites": [["Li", "2i", 0.0401, 0.1671, 0.3885], ["Li", "2i", 0.1637, 0.5734, 0.8687], ["Li", "2i", 0.1687, 0.9858, 0.8668], ["Li", "2i", 0.4375, 0.832, 0.6081], ["Ba", "2i", 0.3401, 0.6868, 0.251], ["B", "2i", 0.2084, 0.3422, 0.6029], ["B", "2i", 0.3032, 0.225, 0.0933], ["N", "2i", 0.136, 0.2469, 0.0012], ["N", "2i", 0.1919, 0.5637, 0.6222], ["N", "2i", 0.2032, 0.1148, 0.5955], ["N", "2i", 0.4767, 0.205, 0.1809]], "relaxed_in": "r²SCAN", "starting_structure": "a calculated one from the Open Quantum Materials Database"}, "values": {"refractive_index_at_long_wavelengths": 1.99, "electronic_permittivity": 3.97, "refractive_index_at_589_nm": 2.05, "refractive_index_at_589_nm_by_polarisation": {"at 43° from c": 1.96, "at 47° from b": 2.08, "at 43° from b": 2.09}, "birefringence_at_long_wavelengths": 0.114, "birefringence_at_589_nm": 0.126, "abbe_number": 26, "onset_of_direct_absorption_at_1_per_μm_eV": 4.74, "onset_above_band_gap_eV": 0.46, "onset_of_direct_absorption_at_10_per_μm_eV": 5.06, "direct_absorption_at_589_nm_per_μm": 0, "efficiency_of_an_ideal_solar_cell_0.5_μm_thick_by_direct_absorption_percent": 0.0}, "ground_state": {"method": "r²SCAN", "program": "dft", "energy_above_hull_meV_per_atom": 0, "magnetic_order": "none"}, "notes_on_the_results": {"notes": ["Every transition is moved up by 0.68 eV, which makes the least direct gap 4.70 eV, as in HSE06. The band gap in HSE06 is 4.28 eV, and without phonons nothing is absorbed between the two.", "The transition across r²SCAN's least direct gap, at a point near k = (0.13, 0, −0.26), is weak: its Kane energy 2|p|²/m is 0.09 eV, as a mean over polarisations. The first transition at that point whose mean Kane energy is 1 eV or more lies 1.25 eV higher.", "Some polarisation reaches 1 per μm at 4.71 eV, and at 4.91 eV all of them do, a spread of 0.19 eV. The first polarisation lies at 26° from a and the last at 53° from a, 79° apart.", "Up to 12 eV, the mean ε₂, smoothed by 0.1 eV, has peaks of 5.5 at 6.3 eV and 5.3 at 8.6 eV.", "The onsets share the error of HSE06's gap. In our tests on crystals other than halides to which it gave 4 to 6 eV, HSE06 missed 14 measured band gaps by 0.4 eV on average, nearly always too narrow, and 28 edges of absorption by as much, either way."]}, "run_times": {"this_property": ["HSE06 single point with band energies (22 atoms, 24 k-points, bands at 4 k-points): 23 s on 16 vCPUs (Intel Xeon).", "r²SCAN single point with independent-particle optics (22 atoms, 72 k-points, 36-point k-mesh for the optics, 117 bands, k·p interpolation between the k-points): 16 s on 16 vCPUs (AMD EPYC).", "r²SCAN single point with independent-particle optics (22 atoms, 72 k-points, 1 k-point for the optics, 46 empty bands): 13 s on 16 vCPUs (Intel Xeon).", "Together these used 14 vCPU-minutes."]}}